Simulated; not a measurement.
{"formula": "C9H9N3O2S2", "space_group": "P-1", "property": "Bader charges", "method": {"name": "r²SCAN+rVV10, with Bader's analysis of the density", "program": "our DFT code", "known_error": "In our tests on over 100 crystals, our DFT code's and VASP's mean charges of an element differed by 0.01 e in the median, and by about 0.3 e at most, in perchlorates, where our DFT code's match a calculation with all the electrons."}, "notes": ["Sites are numbered by element in the order of the structure's list, and are given only where an element's atoms differ by 0.05 e or more.", "A Bader charge is not an oxidation state: in a salt it's usually smaller, and in an alloy it also counts how the atoms share the space.", "Our own script averages the atoms' charges, and gives any maximum of the density on a bond between two like atoms of a non-metal or metalloid to those atoms.", "The remaining notes are on the crystal's structure and ground state.", "In a crystal of molecules, the gap in r²SCAN+rVV10 was typically 35 to 45% narrower than by G₀W₀ in our tests."], "structure": {"cell": {"a": 6.441, "b": 7.673, "c": 11.076, "alpha": 74.91, "beta": 85.05, "gamma": 74.43}, "sites": [["C", "2i", 0.0299, 0.3349, 0.3774], ["C", "2i", 0.1075, 0.2305, 0.9755], ["C", "2i", 0.1515, 0.6844, 0.6871], ["C", "2i", 0.1999, 0.1669, 0.8718], ["C", "2i", 0.2259, 0.2955, 0.0453], ["C", "2i", 0.323, 0.3009, 0.5146], ["C", "2i", 0.4126, 0.1716, 0.8389], ["C", "2i", 0.4677, 0.7625, 0.0926], ["C", "2i", 0.4384, 0.2975, 0.012], ["H", "2i", 0.0568, 0.7735, -0.0038], ["H", "2i", 0.1006, 0.8056, 0.7269], ["H", "2i", 0.1092, 0.1143, 0.8176], ["H", "2i", 0.2079, 0.5581, 0.761], ["H", "2i", 0.1544, 0.3424, 0.1271], ["H", "2i", 0.2841, 0.7069, 0.6218], ["H", "2i", 0.3029, 0.7617, 0.1211], ["H", "2i", 0.3581, 0.5575, 0.4059], ["H", "2i", 0.4685, 0.657, 0.9309], ["O", "2i", 0.232, 0.9477, 0.2765], ["O", "2i", 0.4465, 0.947, 0.6932], ["N", "2i", 0.1165, 0.4742, 0.3414], ["N", "2i", 0.2788, 0.4531, 0.4185], ["N", "2i", 0.4797, 0.2749, 0.5914], ["S", "2i", 0.1455, 0.1667, 0.51], ["S", "2i", 0.4613, 0.9075, 0.2917]], "relaxed_in": "r²SCAN+rVV10", "starting_structure": "a measured one from the Crystallography Open Database"}, "values": {"mean_charges_e": {"C": 0.14, "H": 0.12, "O": -1.38, "N": -1.05, "S": 1.77}, "charges_of_unlike_sites_e": {"C1": 0.52, "C2": -0.02, "C3": 0.0, "C4": -0.01, "C5": -0.02, "C6": 1.07, "C7": -0.21, "C8": -0.02, "C9": -0.03, "H1": 0.05, "H2": 0.09, "H3": 0.1, "H4": 0.06, "H5": 0.07, "H6": 0.07, "H7": 0.09, "H8": 0.53, "H9": 0.06, "N1": -0.75, "N2": -0.88, "N3": -1.53, "S1": 0.35, "S2": 3.19}, "mean_basin_volumes_Å3": {"C": 10.1, "H": 6.1, "O": 17.4, "N": 14.4, "S": 14.0}}, "ground_state": {"method": "r²SCAN+rVV10", "program": "our DFT code", "energy_above_hull_meV_per_atom": 266, "magnetic_order": "none"}, "notes_on_the_results": {"notes": ["The remaining notes are on the crystal's structure and ground state.", "Its volume ends 7% smaller than in the measured structure from which it began. The calculation leaves out thermal and zero-point expansion."]}, "run_times": {"this_property": ["Our DFT code, r²SCAN+rVV10 single point with Bader charges (50 atoms, 90 k-points): 21 s on 16 vCPUs (AMD EPYC)."]}}